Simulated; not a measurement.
{"formula": "La2AuGa7", "space_group": "P4mm", "property": "Bader charges", "method": {"name": "r²SCAN, with Bader's analysis of the density", "program": "our DFT code", "known_error": "In our tests on over 100 crystals, our DFT code's and VASP's mean charges of an element differed by 0.01 e in the median, and by about 0.3 e at most, in perchlorates, where our DFT code's match a calculation with all the electrons."}, "notes": ["Sites are numbered by element in the order of the structure's list, and are given only where an element's atoms differ by 0.05 e or more.", "A Bader charge is not an oxidation state: in a salt it's usually smaller, and in an alloy it also counts how the atoms share the space.", "Our own script averages the atoms' charges, and gives any maximum of the density on a bond between two like atoms of a non-metal or metalloid to those atoms.", "Electrons between the atoms, as in an electride, count as an atom's unless the density has a maximum there.", "The values leave out spin–orbit coupling."], "structure": {"cell": {"a": 4.426, "c": 10.451}, "sites": [["La", "1a", 0, 0, 0], ["La", "1b", 0.5, 0.5, 0.4984], ["Au", "1a", 0, 0, 0.3691], ["Ga", "1a", 0, 0, 0.6095], ["Ga", "1b", 0.5, 0.5, 0.1098], ["Ga", "1b", 0.5, 0.5, 0.8736], ["Ga", "2c", 0.5, 0, 0.243], ["Ga", "2c", 0.5, 0, 0.7443]], "relaxed_in": "r²SCAN", "starting_structure": "a calculated one from the Materials Project"}, "values": {"mean_charges_e": {"La": 1.52, "Au": -1.33, "Ga": -0.25}, "charges_of_unlike_sites_e": {"La1": 1.48, "La2": 1.57, "Ga1": -0.22, "Ga2": -0.48, "Ga3": -0.43, "Ga4": 0.02, "Ga5": -0.32}, "mean_basin_volumes_Å3": {"La": 23.1, "Au": 25.7, "Ga": 19.0}}, "ground_state": {"method": "r²SCAN", "program": "our DFT code", "energy_above_hull_meV_per_atom": 0, "magnetic_order": "none"}, "run_times": {"this_property": ["Our DFT code, r²SCAN single point with Bader charges (10 atoms, 432 k-points): 48 s on 4 vCPUs (AMD EPYC)."]}}